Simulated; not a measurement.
{"formula": "BiMnO3", "space_group": "C2/c", "property": "effective masses", "method": {"name": "r²SCAN+U without spin–orbit coupling or phonons, as the bare bands' conductivity masses, averaged over each edge's carriers at 300 K", "program": "The DFT code and BoltzTraP2 26.3.1", "known_error": "We have no test on magnets, whose masses depend strongly on the functional and the U."}, "notes": ["A carrier's mass is the harmonic mean over directions.", "The distance to the next band is the least at one k-point, among the states within 0.1 eV of the edge.", "A density-of-states mass is that of one band with both spins which would hold as many carriers.", "The moments are held in their order, which a real crystal may have lost at 300 K. Another order, even of nearly the same energy, can halve or double a heavy mass.", "These masses can depend strongly on the U, and with the same U two codes differed by a quarter in one of our tests. Real carriers in such a crystal may hop as small polarons, which are left out.", "Coordinates of k are in the reciprocal axes of the conventional cell.", "The remaining notes are on the crystal's structure and ground state.", "In our tests on oxides, the gap in r²SCAN with a U missed measured ones by 0.5 eV on average, and was about as often too wide as too narrow.", "r²SCAN+U can choose the wrong magnetic order, or give one to a crystal that really has none."], "caution": "Some of these results are doubtful; see the notes after them.", "structure": {"cell": {"a": 9.583, "b": 5.634, "c": 9.891, "beta": 110.74}, "sites": [["Bi", "8f", 0.1366, 0.2161, 0.6261], ["Mn", "4c", 0.25, 0.25, 0], ["Mn", "4e", 0, 0.2133, 0.25], ["O", "8f", 0.0981, 0.1732, 0.0812], ["O", "8f", 0.147, 0.0453, 0.8358], ["O", "8f", 0.1465, 0.4325, 0.3684]], "relaxed_in": "r²SCAN+U (U = 1.7 eV on Mn)", "starting_structure": "a calculated one from the Materials Project"}, "values": {"electron_mass_mₑ": 1.2, "electron_masses_by_direction_mₑ": {"at 5° from [101]": 0.63, "along b": 1.2, "at 7° from [10−1]": 6.2}, "electron_density_of_states_mass_mₑ": 1.6, "effective_density_of_conduction_states_at_300_K_per_cm3": 5.2e+19, "conduction_bottom_at": "near k = (0, 0.67, 0)", "distance_to_the_next_conduction_band_of_its_spin_eV": 0.49, "distance_to_the_conduction_bottom_of_the_other_spin_eV": 1.61, "hole_mass_mₑ": 1.0, "hole_masses_by_direction_mₑ": {"at 2° from [10−1]": 0.56, "at 4° from [101]": 1.3, "along b": 2.6}, "hole_density_of_states_mass_mₑ": 1.3, "effective_density_of_valence_states_at_300_K_per_cm3": 3.6e+19, "valence_top_at": "near k = (0, 0.33, 0)", "distance_to_the_next_valence_band_of_its_spin_eV": 0.5, "distance_to_the_valence_top_of_the_other_spin_eV": 1.39}, "ground_state": {"method": "r²SCAN+U", "program": "dft", "energy_above_hull_meV_per_atom": 23, "magnetic_order": "ferromagnetic"}, "notes_on_the_results": {"notes": ["HSE06 puts the conduction bottom at zone-boundary point k = (0.5, 0.5, −0.5), so the electrons' masses may differ from these.", "The gap of these bands, 0.31 eV, is well under HSE06's, 1.64, but HSE06 can overstate the gaps of such compounds, so either may be the nearer.", "The real crystal may be a metal, without these band edges.", "The remaining notes are on the crystal's structure and ground state.", "The crystal's relaxation began in space group Cc with 20 atoms in the primitive cell, and ended within 0.03 Å of the higher symmetry of space group C2/c."]}, "run_times": {"this_property": ["r²SCAN+U single point with band energies, 6 runs (20 atoms, 192 k-points, spin-polarised): from 29 s (bands at 2 k-points) to 2.2 min (bands at 320 k-points) on 16 vCPUs (AMD EPYC), summing to 8.6 min.", "BoltzTraP2, band interpolation and Boltzmann transport (20 atoms, 4 bands, 588 irreducible k-points): 7 s on 4 vCPUs (Intel Xeon).", "Together these used 2.3 vCPU-hours."]}}